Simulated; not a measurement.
{"series": "Guests put into the same voids of amorphous Ru₃₇Ta₃₇N₂₆, in which only the guest changes", "guest": "Sb", "host": "amorphous Ru₃₇Ta₃₇N₂₆", "what": "One extra Sb atom, put in turn into each cell's roomiest void and the roomiest that lies 4.5 Å or more from that, and the lowest way that was found out of the place in which it comes to rest. That can be the site of a host atom, which it has pushed away. These are single hops, often uphill or with neighbours moving too, and not a path across the film.", "method": "Plane-wave PAW DFT in our DFT code, in neutral cells at the host's own lattice, with a Gaussian smearing of 0.1 eV and no vibrational terms. r²SCAN relaxed the atoms to about 0.025 eV/Å, and ran climbing-image elastic bands to 0.06, at the one k-point (¼, ¼, ¼) and without the program's default test that a top has only one unstable direction. Its energies are single points with a search for lower electronic states, on a shifted 2×2×2 mesh, with a smooth cutoff centred on 510 eV, and are extrapolated to no smearing. PBEsol and RPBE have the same structures, scaled to the host's volume in that functional, with no relaxation or search of their own, so a very low barrier can come out negative. They start from r²SCAN's state, or for a foreign guest from V to Ni afresh, with a moment on it.", "search": "The learned potential PET-MAD-S 1.6 let the guest fall, up to six times, to any lower state that it found within 2 Å or behind a barrier under 0.3 eV. It then pulled it in up to 16 directions until it rested in a well 2 Å or more away, and relaxed up to six of those paths. r²SCAN ran up to four of the lowest. From r²SCAN's start, another learned potential then made bands to up to 32 points around the guest, and r²SCAN ran up to three of the lowest. Where r²SCAN met a lower start, both searches proposed again from there, for up to six rounds in all. r²SCAN's lowest band from the last start that moves the guest 1.8 Å or more is given, with any that ends in a well preferred. In 1 of the voids a like guest's result pointed to a much lower path or site, so its path, or its whole structure with this guest in its place, was tried too, with more rounds from any lower start. ", "definitions": "The solution energy is the cell's with the guest, less the host's and that of an atom of the guest's element. Where the host relaxed to a lower state once the guest was taken out, that state is the reference (host_settled_by_eV). The barrier is the path's top over its start, and the top over the element is the sum of those two. Any settling of the glass along the path counts in its top and end. Where the guest's resting place includes the chief moves of a still lower state, which the same cell reached once a guest was taken out in another run, that one is the reference (host_settled_in_another_run_by_eV). An element's reference is its crystal, relaxed in each functional: rhombohedral Sb. A rate is (kT/h) exp(−barrier/kT), with that prefactor assumed, for a guest that is already at the start. It ignores the hop back, and so is no rate of diffusion. Neighbours lie within 0.45 Å of the sum of the two covalent radii. Charges and volumes are Bader's, and are null where the program warned of unstable basins at or beside the guest, and for Be, whose charges proved erratic. Moments are Hirshfeld's, and in a host that is otherwise no magnet a small one on the cell alone may be an artefact. atoms_near lists those within 3.6 Å of the guest, by their x, y and z from it in Å. band is at the one k-point, and gives each image's distance of the guest from its start in Å, and its energy in eV. Of the other bands, an unfinished one was usually stopped as too high, so its top is no saddle, and one to no well ends under 0.05 eV below its top. band's_warnings are the program's own codes. estimated_change_at_a_relaxed_volume_eV comes from the pressures and the bulk modulus, and isn't included in any value.", "lab_check": "This missed its check. It rests on three loose measurements of Cu's activation energy, with a mark of 25% on average. The last probably includes the energy of solution, and our mean top over the element is 58% under it. We found no value that we could use for amorphous Ta–N, Ta–Si–N, Ti–Si–N, W–N or a carbide. In 32 scored cases in metallic glasses the same barrier was on average 53% off, and too low in all. So these single hops' barriers and rates shouldn't be taken for those of long-range diffusion. No solution energy was checked.", "known_errors": "Sites differ, so in nitrides and carbides a case's mean solution energy has a standard error of about 0.24 eV (34% of its typical size), and its mean barrier one of 0.23 eV (18%). In other hosts those are 0.16 eV (26%) and 0.18 eV (16%). A missed path leaves a barrier too high, and a missed site leaves a solution energy too high and usually its barrier too low. A settling of the glass that no run exposed counts as binding, and leaves a solution energy too low. The later rounds of the search lowered the first round's top by over 0.1 eV in 161 of 791 voids. In 5% of hops the motion across the top is chiefly the host's, so the barrier of the guest's own step may differ. In 15 cases, a search twice as hard from another seed moved 90 solution energies by a mean of 0.24 eV (31% of their mean size): 22 down and 14 up by over 0.1 eV, and at worst by 2.0. It moved 88 barriers by a mean of 0.29 eV (22% of their mean size): 22 down and 24 up by over 0.1 eV, and at worst by 2.5. It moved those 15 cases' mean barriers by a mean of 0.16 eV (12% of their mean size). Going from the one k-point to the mesh moved 1309 barriers of voids and vacancies by a mean of 0.05 eV (5% of their mean size), and a 3×3×3 mesh then moved 16 voids' barriers by a mean of 0.02 eV (1% of their mean size). VASP's r²SCAN, on the same structures, differed from 23 barriers by a mean of 0.005 eV (0.5% of their mean size). The test of a top's order left 13 voids' barriers unchanged, 12 of them in metallic glasses. Three more, in trial cells of nitrides, gave no comparison, as the repeat found a lower start. No larger cell was tried.", "the_host": {"cells": "3 periodic cells with no surface, chosen from four or five for a low energy and no strong Bragg peak, though so small a cell can be partly ordered or demixed. Learned potentials quenched them from the melt (NEP89, under 1 GPa, at about 40 and 100 K/ps), with springs to keep hot anions from pairing. The learned PET-MAD-S 1.6 annealed each briefly and kept whichever of 540 or more local disturbances, swaps of unlike atoms among them, lowered it, and r²SCAN relaxed it to about zero stress. Such a glass can still settle further, and a deposited film can be more porous, less pure or crystalline.", "atoms_in_a_cell": {"N": 28, "Ru": 40, "Ta": 40}, "in_r²SCAN_without_spin": {"density_g_cm3": 13.24, "one_cell's_rough_bulk_modulus_GPa": 230, "states_at_the_Fermi_level_per_eV_and_atom": 0.48, "mean_Bader_charges_e": {"N": -1.59, "Ru": -0.57, "Ta": 1.68}}}, "over_the_voids": {"solution_energy_eV": {"count": 6, "mean": {"r²SCAN": 0.93, "PBEsol": 0.65, "RPBE": 0.98}, "r²SCAN's_range": [-0.58, 1.94], "r²SCAN's_standard_error": 0.36, "methods'_agreement_beyond_0.05_eV": {"on_each_member's_sign": {"agree": 6, "disagree": 0}, "on_each_pair's_order": {"agree": 12, "disagree": 2, "too_close_to_tell": 1}}}, "barrier_eV": {"count": 6, "mean": {"r²SCAN": 2.92, "PBEsol": 2.96, "RPBE": 2.67}, "r²SCAN's_range": [1.89, 5.33], "r²SCAN's_standard_error": 0.51, "methods'_agreement_beyond_0.05_eV": {"on_each_member's_sign": {"agree": 6, "disagree": 0}, "on_each_pair's_order": {"agree": 12, "disagree": 3}}}, "top_over_the_element_eV": {"count": 6, "mean": {"r²SCAN": 3.85, "PBEsol": 3.62, "RPBE": 3.65}, "r²SCAN's_range": [3.01, 4.75], "r²SCAN's_standard_error": 0.25, "methods'_agreement_beyond_0.05_eV": {"on_each_member's_sign": {"agree": 6, "disagree": 0}, "on_each_pair's_order": {"agree": 12, "disagree": 2, "too_close_to_tell": 1}}}}, "voids": [{"cell": 1, "solution_energy_eV": {"r²SCAN": 0.52, "PBEsol": 0.07, "RPBE": 0.45}, "barrier_eV": {"r²SCAN": 3.08, "PBEsol": 2.73, "RPBE": 2.8}, "top_over_the_element_eV": {"r²SCAN": 3.6, "PBEsol": 2.8, "RPBE": 3.25}, "end_over_start_eV": {"r²SCAN": 1.44, "PBEsol": 1.63, "RPBE": 1.44}, "log10_of_the_hop's_rate_per_s": {"100 °C": {"r²SCAN": -28.7, "PBEsol": -24.0, "RPBE": -24.9, "spread": 4.7}, "400 °C": {"r²SCAN": -9.9, "PBEsol": -7.3, "RPBE": -7.8, "spread": 2.6}}, "in_r²SCAN": {"start's_distance_from_the_void_Å": 0.7, "at_the_start": {"neighbours": {"Ru": {"count": 5, "shortest_Å": 2.58, "mean_Å": 2.64}, "Ta": {"count": 5, "shortest_Å": 2.81, "mean_Å": 3.19}}, "charge_e": -0.08, "volume_Å³": 20.5, "moment_μB": 0.0, "atoms_near": "Ru 0.89 1.88 -1.52; Ru -2.56 -0.38 -0.49; Ru -0.48 -1.52 -2.12; Ru 1.24 -0.71 2.26; Ru -1.34 -1.58 1.71; Ta -0.75 1.29 2.39; N 0.33 0.30 -2.88; Ta 0.84 -2.84 0.01; N 1.27 1.38 2.66; N 2.35 -2.03 -1.03; Ta 2.25 -0.39 -2.35; Ta 3.25 -0.80 0.41; Ta -1.69 0.83 -2.97; N -0.94 -3.26 -1.13"}, "host_atoms_displaced_over_1_Å_at_the_start": {"N": 5}, "rise_in_the_cell's_pressure_on_insertion_GPa": 4.4, "estimated_change_at_a_relaxed_volume_eV": {"solution_energy": -0.36, "barrier": -0.01}, "at_the_top": {"neighbours": {"Ru": {"count": 3, "shortest_Å": 2.49, "mean_Å": 2.74}, "Ta": {"count": 5, "shortest_Å": 2.75, "mean_Å": 2.89}}, "charge_e": -0.31, "volume_Å³": 21.4, "moment_μB": 0.0, "atoms_near": "Ru -1.18 -2.19 -0.14; N 1.77 0.79 -1.69; Ru -1.11 -0.29 2.33; Ta 1.42 -1.44 -1.87; Ta 2.23 1.61 0.28; N -2.13 1.32 1.24; Ta -2.90 0.21 -0.39; Ta -0.28 2.66 1.35; Ta 0.33 2.37 -1.83; Ru 1.54 0.76 2.63; N -1.10 3.26 -0.48; Ru -0.08 -2.78 2.09; Ta 2.34 -1.80 1.98; N -0.36 1.76 3.11"}, "moving_most_across_the_top": "the guest", "at_the_end": {"neighbours": {"Ru": {"count": 6, "shortest_Å": 2.55, "mean_Å": 2.74}, "Ta": {"count": 4, "shortest_Å": 2.73, "mean_Å": 3.03}}, "charge_e": 0.01, "volume_Å³": 18.5, "moment_μB": 0.0}, "jump_Å": 4.33, "neighbours_left_behind": 8, "other_atoms_that_moved_over_1_Å": ["N 1.8", "Ta 1.8", "N 1.7", "Ru 1.6", "N 1.3", "N 1.2", "Ta 1.1", "Ta 1.1"], "band": [[0.0, 0.0], [0.1, 1.08], [0.2, 0.72], [0.1, 0.6], [0.1, 1.65], [0.4, 1.92], [1.6, 3.01], [3.1, 3.24], [4.1, 2.21], [4.2, 2.08], [4.3, 1.66]], "other_bands'_tops_eV": ["3.55", "3.81", "4.03 (unfinished)", "4.44 (unfinished)", "5.94 (unfinished)"], "moved_with_spin": false, "rise_in_the_cell's_pressure_from_start_to_top_GPa": 0.09}}, {"cell": 1, "took_the_site_of_a_host_atom": "Ta", "solution_energy_eV": {"r²SCAN": 1.41, "PBEsol": 1.17, "RPBE": 1.2}, "barrier_eV": {"r²SCAN": 2.2, "PBEsol": 2.25, "RPBE": 2.15}, "top_over_the_element_eV": {"r²SCAN": 3.61, "PBEsol": 3.42, "RPBE": 3.35}, "end_over_start_eV": {"r²SCAN": 1.08, "PBEsol": 0.98, "RPBE": 1.14}, "log10_of_the_hop's_rate_per_s": {"100 °C": {"r²SCAN": -16.9, "PBEsol": -17.5, "RPBE": -16.2, "spread": 1.3}, "400 °C": {"r²SCAN": -3.4, "PBEsol": -3.7, "RPBE": -3.0, "spread": 0.7}}, "host_settled_in_another_run_by_eV": {"r²SCAN": 0.14}, "in_r²SCAN": {"start's_distance_from_the_void_Å": 2.6, "at_the_start": {"neighbours": {"Ru": {"count": 5, "shortest_Å": 2.68, "mean_Å": 2.86}, "Ta": {"count": 7, "shortest_Å": 2.82, "mean_Å": 3.15}}, "charge_e": -0.25, "volume_Å³": 21.6, "moment_μB": 0.0, "atoms_near": "Ru 2.60 0.13 -0.64; Ru -2.43 0.74 1.10; Ru -0.05 1.72 2.18; Ta -1.13 2.53 -0.51; Ru 1.84 -0.10 2.16; Ta 0.96 -2.34 -1.46; N -2.21 -0.60 -1.84; N 2.37 -1.83 0.00; Ta -0.79 -0.88 2.79; Ta -2.61 -1.85 -0.29; Ru -1.55 1.10 -2.62; Ta 2.02 2.43 0.76; N -2.37 -1.55 1.66; Ta 1.24 -2.58 1.69; N 0.90 3.14 -0.82; Ta 1.04 2.10 -2.60; N 0.40 -3.56 0.11"}, "host_atoms_displaced_over_1_Å_at_the_start": {"N": 3, "Ru": 1, "Ta": 1}, "rise_in_the_cell's_pressure_on_insertion_GPa": 5.92, "estimated_change_at_a_relaxed_volume_eV": {"solution_energy": -0.62, "barrier": -0.16}, "at_the_top": {"neighbours": {"Ru": {"count": 4, "shortest_Å": 2.49, "mean_Å": 2.87}, "Ta": {"count": 6, "shortest_Å": 2.76, "mean_Å": 3.21}}, "charge_e": 0.06, "volume_Å³": 21.9, "moment_μB": 0.0, "atoms_near": "Ru -1.52 -0.71 -1.84; Ru 0.08 -0.31 2.51; Ta 0.48 2.54 0.94; N 0.53 -2.72 0.28; N 1.43 2.09 -1.59; Ta 2.27 -1.67 1.30; Ru 2.52 1.04 1.64; Ta -1.03 -2.93 -0.98; Ru -1.69 1.63 2.28; Ta -0.54 2.12 -2.51; Ta -0.55 -2.65 2.02; N -0.67 3.27 -0.70; Ta -2.49 2.34 -0.24; Ru 3.06 -0.59 -1.56"}, "moving_most_across_the_top": "the guest", "at_the_end": {"neighbours": {"Ru": {"count": 5, "shortest_Å": 2.59, "mean_Å": 2.8}, "Ta": {"count": 5, "shortest_Å": 2.83, "mean_Å": 3.16}}, "charge_e": 0.04, "volume_Å³": 20.1, "moment_μB": 0.0}, "jump_Å": 2.46, "neighbours_left_behind": 8, "other_atoms_that_moved_over_1_Å": ["Ru 2.9", "N 1.2"], "band": [[0.0, 0.0], [0.2, 0.44], [0.1, 0.47], [0.1, 1.32], [0.2, 2.11], [0.4, 1.41], [1.6, 2.25], [2.4, 1.83], [2.5, 1.53], [2.4, 1.19], [2.5, 1.04]], "other_bands'_tops_eV": ["2.60 (unfinished)", "3.21 (unfinished)", "3.41 (unfinished)", "3.73 (unfinished)", "4.91 (unfinished)"], "moved_with_spin": false, "rise_in_the_cell's_pressure_from_start_to_top_GPa": 0.69}}, {"cell": 2, "solution_energy_eV": {"r²SCAN": 1.19, "PBEsol": 0.77, "RPBE": 1.17}, "barrier_eV": {"r²SCAN": 2.65, "PBEsol": 2.35, "RPBE": 2.33}, "top_over_the_element_eV": {"r²SCAN": 3.84, "PBEsol": 3.12, "RPBE": 3.5}, "end_over_start_eV": {"r²SCAN": 1.25, "PBEsol": 1.28, "RPBE": 1.18}, "log10_of_the_hop's_rate_per_s": {"100 °C": {"r²SCAN": -22.9, "PBEsol": -18.8, "RPBE": -18.6, "spread": 4.3}, "400 °C": {"r²SCAN": -6.7, "PBEsol": -4.4, "RPBE": -4.3, "spread": 2.4}}, "in_r²SCAN": {"start's_distance_from_the_void_Å": 1.3, "at_the_start": {"neighbours": {"Ru": {"count": 1, "shortest_Å": 2.98, "mean_Å": 2.98}, "Ta": {"count": 6, "shortest_Å": 2.74, "mean_Å": 2.9}}, "charge_e": -0.6, "volume_Å³": 25.4, "moment_μB": 0.0, "atoms_near": "Ta -0.61 2.62 -0.50; Ta -2.68 0.22 0.85; Ta 1.61 -0.14 2.36; N -0.31 -0.74 2.78; Ta 2.18 1.38 -1.38; Ru 1.41 2.35 1.17; Ta -0.43 -2.46 1.65; N 1.75 -2.01 1.42; Ta -0.29 0.28 -3.02; N -2.92 -0.60 -0.98; N 1.72 -0.28 -2.61; N 0.38 2.15 -2.28; N -0.61 -1.72 -2.62; N -2.72 2.06 -0.14; N -0.02 -3.42 -0.12"}, "host_atoms_displaced_over_1_Å_at_the_start": {"N": 1}, "rise_in_the_cell's_pressure_on_insertion_GPa": 2.31, "estimated_change_at_a_relaxed_volume_eV": {"solution_energy": -0.11, "barrier": -0.08}, "at_the_top": {"neighbours": {"Ru": {"count": 4, "shortest_Å": 2.48, "mean_Å": 2.7}, "Ta": {"count": 5, "shortest_Å": 2.63, "mean_Å": 2.93}}, "charge_e": -0.46, "volume_Å³": 22.2, "moment_μB": 0.0, "atoms_near": "Ru 1.87 -0.31 1.60; Ta -1.87 -0.17 -1.84; Ru -1.70 1.99 0.78; Ru 0.19 2.41 -1.26; Ru 0.72 2.31 1.53; Ta 1.41 -1.47 -2.02; Ta -0.75 -0.18 2.79; Ta 0.32 -2.69 1.46; Ta 2.80 1.48 -0.27; N -0.28 -0.69 -3.20; Ru -3.29 0.10 0.83; N -1.74 -2.99 0.95; Ru 2.99 -2.00 0.08"}, "moving_most_across_the_top": "the guest", "at_the_end": {"neighbours": {"Ru": {"count": 5, "shortest_Å": 2.4, "mean_Å": 2.55}, "Ta": {"count": 5, "shortest_Å": 2.66, "mean_Å": 3.1}}, "charge_e": -0.04, "volume_Å³": 18.7, "moment_μB": 0.0}, "jump_Å": 4.53, "neighbours_left_behind": 4, "other_atoms_that_moved_over_1_Å": ["Ru 1.3", "N 1.1", "Ta 1.1", "N 1.0"], "band": [[0.0, 0.0], [0.1, 0.19], [0.5, 1.08], [1.2, 2.33], [1.9, 2.55], [2.9, 2.66], [3.4, 2.36], [3.6, 2.21], [3.6, 1.95], [4.1, 1.82], [4.5, 1.25]], "band's_warnings": ["neb_end_point"], "other_bands'_tops_eV": ["3.22", "2.49 (to no well)", "3.09 (unfinished)"], "moved_with_spin": false, "rise_in_the_cell's_pressure_from_start_to_top_GPa": 0.75}}, {"cell": 2, "took_the_site_of_a_host_atom": "Ta", "solution_energy_eV": {"r²SCAN": -0.58, "PBEsol": -0.54, "RPBE": -0.26}, "barrier_eV": {"r²SCAN": 5.33, "PBEsol": 5.52, "RPBE": 4.89}, "top_over_the_element_eV": {"r²SCAN": 4.75, "PBEsol": 4.99, "RPBE": 4.62}, "end_over_start_eV": {"r²SCAN": 4.88, "PBEsol": 4.98, "RPBE": 4.47}, "log10_of_the_hop's_rate_per_s": {"100 °C": {"r²SCAN": -59.1, "PBEsol": -61.7, "RPBE": -53.1, "spread": 8.6}, "400 °C": {"r²SCAN": -26.8, "PBEsol": -28.2, "RPBE": -23.4, "spread": 4.8}}, "in_r²SCAN": {"start's_distance_from_the_void_Å": 2.7, "at_the_start": {"neighbours": {"Ru": {"count": 8, "shortest_Å": 2.66, "mean_Å": 2.94}, "Ta": {"count": 2, "shortest_Å": 2.91, "mean_Å": 3.06}}, "charge_e": -0.01, "volume_Å³": 24.1, "moment_μB": 0.0, "atoms_near": "Ru 2.06 0.01 1.69; Ru -0.78 -2.45 -0.96; Ru 1.12 -1.42 -2.22; Ru 1.26 1.01 -2.39; Ta -0.64 2.50 -1.35; Ru -1.30 -0.22 -2.61; Ru 1.82 -2.30 0.11; Ta 2.25 2.28 0.27; Ru 3.09 -0.18 -0.86; Ru -2.93 1.18 -0.91; N -2.64 0.40 2.22; N 0.48 3.52 0.24; Ta -3.39 -0.86 0.75"}, "host_atoms_displaced_over_1_Å_at_the_start": {"N": 6, "Ru": 5, "Ta": 5}, "rise_in_the_cell's_pressure_on_insertion_GPa": 3.33, "estimated_change_at_a_relaxed_volume_eV": {"solution_energy": -0.23, "barrier": -0.87}, "at_the_top": {"neighbours": {"Ru": {"count": 6, "shortest_Å": 2.44, "mean_Å": 2.64}, "Ta": {"count": 1, "shortest_Å": 2.61, "mean_Å": 2.61}}, "charge_e": 0.12, "volume_Å³": 20.2, "moment_μB": 0.0, "atoms_near": "Ru 1.30 1.25 -1.64; Ru 1.78 -1.69 0.28; Ru -0.97 -2.16 -0.79; Ru -0.71 2.40 0.20; Ta -1.53 0.21 2.10; Ru -1.71 0.92 -2.10; Ru -3.07 0.00 -0.14; N -0.09 -1.16 3.05; Ru -0.30 -2.73 1.84; N -0.14 1.95 -2.96; N -2.22 2.22 1.71; Ru 3.40 -0.41 -1.05"}, "moving_most_across_the_top": "the guest", "at_the_end": {"neighbours": {"Ru": {"count": 7, "shortest_Å": 2.52, "mean_Å": 2.67}, "Ta": {"count": 3, "shortest_Å": 2.7, "mean_Å": 3.07}}, "charge_e": 0.05, "volume_Å³": 18.3, "moment_μB": 0.0}, "jump_Å": 3.51, "neighbours_left_behind": 7, "other_atoms_that_moved_over_1_Å": ["Ru 1.7", "Ru 1.2"], "band": [[0.0, 0.0], [0.4, 0.32], [0.9, 1.29], [1.4, 2.59], [1.9, 4.04], [2.3, 4.85], [2.8, 5.23], [3.2, 4.98], [3.5, 4.74], [3.5, 4.81], [3.5, 4.75]], "band's_warnings": ["neb_end_point"], "other_bands'_tops_eV": ["4.29 (to no well)"], "proposed_paths_that_gave_no_band": 1, "moved_with_spin": false, "rise_in_the_cell's_pressure_from_start_to_top_GPa": 4.02}}, {"cell": 3, "solution_energy_eV": {"r²SCAN": 1.94, "PBEsol": 1.47, "RPBE": 2.02}, "barrier_eV": {"r²SCAN": 2.35, "PBEsol": 2.85, "RPBE": 2.1}, "top_over_the_element_eV": {"r²SCAN": 4.29, "PBEsol": 4.32, "RPBE": 4.12}, "end_over_start_eV": {"r²SCAN": 1.75, "PBEsol": 2.35, "RPBE": 1.56}, "log10_of_the_hop's_rate_per_s": {"100 °C": {"r²SCAN": -18.9, "PBEsol": -25.7, "RPBE": -15.5, "spread": 10.2}, "400 °C": {"r²SCAN": -4.5, "PBEsol": -8.2, "RPBE": -2.6, "spread": 5.6}}, "in_r²SCAN": {"start's_distance_from_the_void_Å": 1.1, "at_the_start": {"neighbours": {"Ru": {"count": 2, "shortest_Å": 2.75, "mean_Å": 3.02}, "Ta": {"count": 7, "shortest_Å": 2.73, "mean_Å": 2.91}}, "charge_e": -0.64, "volume_Å³": 22.4, "moment_μB": 0.0, "atoms_near": "Ta 0.01 -1.78 2.07; Ru -1.45 -2.32 -0.32; Ta -1.66 -0.38 -2.26; Ta 2.13 -1.52 -1.16; Ta 1.70 2.12 -1.07; N -0.14 2.38 1.72; Ta -2.77 -0.26 0.95; N 0.51 -0.91 -2.78; N -2.41 1.25 -1.23; Ta -1.68 2.46 0.33; N 1.65 -2.37 0.82; Ta 1.54 1.46 2.25; N -0.07 3.04 -0.84; Ru -1.28 1.03 2.84; N 1.59 -0.53 2.82; N 2.96 0.35 -1.46"}, "host_atoms_displaced_over_1_Å_at_the_start": {"N": 4}, "rise_in_the_cell's_pressure_on_insertion_GPa": 2.87, "estimated_change_at_a_relaxed_volume_eV": {"solution_energy": -0.16, "barrier": -0.54}, "at_the_top": {"neighbours": {"N": {"count": 1, "shortest_Å": 2.1, "mean_Å": 2.1}, "Ru": {"count": 4, "shortest_Å": 2.49, "mean_Å": 3.03}, "Ta": {"count": 5, "shortest_Å": 2.6, "mean_Å": 3.17}}, "charge_e": 0.36, "volume_Å³": 21.7, "moment_μB": 0.0, "atoms_near": "N -1.31 1.48 0.72; Ru -0.25 -2.22 1.11; N 1.98 -0.81 -1.45; Ta 0.49 0.13 -2.56; Ta -1.62 0.10 2.36; Ru -1.47 1.97 -1.96; Ru -2.84 -1.43 0.58; Ru -1.25 -2.65 -1.39; N 1.23 3.07 0.59; Ta 1.26 -2.67 -1.73; Ta -0.40 2.89 1.87; Ta 1.07 -1.20 3.10; Ru -2.82 -0.78 -1.91"}, "moving_most_across_the_top": "the guest", "at_the_end": {"neighbours": {"N": {"count": 1, "shortest_Å": 2.1, "mean_Å": 2.1}, "Ru": {"count": 5, "shortest_Å": 2.53, "mean_Å": 2.7}, "Ta": {"count": 4, "shortest_Å": 2.61, "mean_Å": 3.08}}, "charge_e": 0.36, "volume_Å³": 19.1, "moment_μB": 0.0}, "jump_Å": 2.76, "neighbours_left_behind": 6, "other_atoms_that_moved_over_1_Å": ["Ta 1.9", "Ru 1.6", "Ta 1.2"], "band": [[0.0, 0.0], [0.1, 0.12], [0.1, 0.37], [0.1, 0.67], [0.1, 1.42], [0.2, 1.7], [0.5, 2.04], [0.9, 1.76], [1.3, 1.74], [1.9, 2.29], [2.8, 1.73]], "other_bands'_tops_eV": ["2.29", "3.40 (unfinished)"], "moved_with_spin": false, "rise_in_the_cell's_pressure_from_start_to_top_GPa": 3.14}}, {"cell": 3, "took_the_site_of_a_host_atom": "Ru", "solution_energy_eV": {"r²SCAN": 1.11, "PBEsol": 0.97, "RPBE": 1.29}, "barrier_eV": {"r²SCAN": 1.89, "PBEsol": 2.08, "RPBE": 1.76}, "top_over_the_element_eV": {"r²SCAN": 3.01, "PBEsol": 3.05, "RPBE": 3.05}, "end_over_start_eV": {"r²SCAN": 1.0, "PBEsol": 1.0, "RPBE": 0.86}, "log10_of_the_hop's_rate_per_s": {"100 °C": {"r²SCAN": -12.7, "PBEsol": -15.2, "RPBE": -10.8, "spread": 4.4}, "400 °C": {"r²SCAN": -1.0, "PBEsol": -2.4, "RPBE": 0.0, "spread": 2.4}}, "in_r²SCAN": {"start's_distance_from_the_void_Å": 3.3, "at_the_start": {"neighbours": {"Ru": {"count": 5, "shortest_Å": 2.44, "mean_Å": 2.63}, "Ta": {"count": 5, "shortest_Å": 2.78, "mean_Å": 3.05}}, "charge_e": -0.17, "volume_Å³": 19.3, "moment_μB": 0.0, "atoms_near": "Ru 1.39 -0.13 2.00; Ru -2.53 -0.10 -0.02; Ru 1.08 0.10 -2.35; Ru 1.95 -1.89 -0.32; Ta -0.99 -2.35 -1.10; Ru -1.35 0.48 2.48; Ta -1.45 0.82 -2.36; Ta 2.24 1.88 -0.29; N 0.70 3.00 0.70; Ta -1.42 2.72 0.88; N -1.43 2.83 -1.28; Ta -0.24 -1.93 2.86"}, "host_atoms_displaced_over_1_Å_at_the_start": {"Ru": 1}, "rise_in_the_cell's_pressure_on_insertion_GPa": 3.26, "estimated_change_at_a_relaxed_volume_eV": {"solution_energy": -0.2, "barrier": -0.23}, "at_the_top": {"neighbours": {"Ru": {"count": 5, "shortest_Å": 2.4, "mean_Å": 2.67}, "Ta": {"count": 5, "shortest_Å": 2.75, "mean_Å": 2.99}}, "charge_e": -0.14, "volume_Å³": 18.5, "moment_μB": 0.0, "atoms_near": "Ru -1.79 1.37 0.82; Ru 0.64 -2.05 -1.07; Ru 2.39 0.95 0.67; Ru -0.66 0.62 -2.54; Ta 0.62 2.57 -0.76; Ta 1.40 -1.49 1.85; Ta 2.22 0.07 -1.97; Ru -0.91 -2.97 0.79; Ta -2.49 -1.62 -1.24; Ta -2.10 -1.02 2.23; N 1.53 2.77 1.15; N -1.01 3.41 0.37; Ta -0.22 2.80 2.24"}, "moving_most_across_the_top": "Ru, 2.4 Å from the guest", "at_the_end": {"neighbours": {"Ru": {"count": 5, "shortest_Å": 2.4, "mean_Å": 2.7}, "Ta": {"count": 6, "shortest_Å": 2.62, "mean_Å": 3.01}}, "charge_e": -0.12, "volume_Å³": 17.8, "moment_μB": 0.0}, "jump_Å": 2.14, "neighbours_left_behind": 4, "other_atoms_that_moved_over_1_Å": ["Ru 2.4"], "band": [[0.0, 0.0], [0.2, 0.13], [0.4, 0.45], [0.7, 0.93], [0.9, 1.25], [1.1, 1.41], [1.3, 1.43], [1.6, 1.58], [1.9, 1.82], [2.0, 1.32], [2.1, 1.02]], "other_bands'_tops_eV": ["2.18", "3.31", "2.99 (unfinished)", "5.24 (unfinished)"], "moved_with_spin": false, "rise_in_the_cell's_pressure_from_start_to_top_GPa": 1.48}}], "run_times": ["a search for paths on the learned potential PET-MAD-S 1.6 (109 atoms): 5,240 s on 16 vCPUs (AMD EPYC).", "r²SCAN relaxations and elastic bands in our DFT code, for a guest in a void, 15 runs (109 atoms): 54 to 361 s each on one H100.", "searches for saddles and their ends with a learned potential, and not DFT, 7 runs (109 atoms): 17 to 100 s each on one shared H100.", "searches for lower electronic states, and single points in r²SCAN, PBEsol and RPBE, in our DFT code, 7 runs (108 to 109 atoms): 48 to 161 s each on one H100.", "a search for paths on the learned potential PET-MAD-S 1.6, 2 runs (109 atoms): 1,966 to 2,977 s each on 4 vCPUs (Intel Xeon).", "r²SCAN relaxation of an element's crystal in our DFT code (2 atoms): 18 s on 8 vCPUs (AMD EPYC).", "PBEsol relaxation of an element's crystal in our DFT code (2 atoms): 12 s on 8 vCPUs (AMD EPYC).", "RPBE relaxation of an element's crystal in our DFT code (2 atoms): 16 s on 8 vCPUs (AMD EPYC).", "searches for lower electronic states, and single points in r²SCAN, PBEsol and RPBE, in our DFT code, 2 runs (108 atoms): 45 to 55 s each on one H200."]}